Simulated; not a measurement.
{"formula": "SrNi4C", "space_group": "P6/mmm", "property": "electric field gradients and quadrupole couplings", "method": {"name": "r²SCAN", "program": "our DFT code", "known_error": "In our tests on 74 crystals, none a known magnet or with a U, 83 quadrupole couplings lay typically 10% from the measured ones, but small ones can be far off, and in four salts with nearly degenerate d orbitals Fe's Mössbauer splittings were mostly 1.6 to 3 times too large."}, "notes": ["The gradients are for atoms at rest. Vzz is the tensor's principal value of largest size. A coupling is the size of eQVzz/h, for the isotope's tabulated quadrupole moment Q (Stone, IAEA, INDC(NDS)-0833, 2021). A site's number counts its element's sites in the structure's order.", "The gradients are those of the magnetic state, whose order, uneven filling of the orbitals or slight distortion can give a site a gradient or an asymmetry that the structure's symmetry forbids. Where it makes a site's atoms differ, the largest is given. An NQR line leaves out the hyperfine field of that order, which would split it."], "caution": "Some of these results are doubtful; see the notes after them.", "values": {"sites": {"Sr1": {"Vzz_1e21_V_per_m2": 8.57, "asymmetry": 0.0, "isotope": "87Sr", "quadrupole_coupling_size_MHz": 63.2, "highest_NQR_line_MHz": 10.5}, "Sr2": {"Vzz_1e21_V_per_m2": 12.6, "asymmetry": 0.0, "isotope": "87Sr", "quadrupole_coupling_size_MHz": 93.2, "highest_NQR_line_MHz": 15.5}, "Ni1": {"Vzz_1e21_V_per_m2": -0.6, "asymmetry": 0.0, "Vzz_axis": "along c", "isotope": "61Ni", "quadrupole_coupling_size_MHz": 2.34, "highest_NQR_line_MHz": 1.17}, "Ni2": {"Vzz_1e21_V_per_m2": -2.05, "asymmetry": 0.78, "Vzz_axis": "along c", "isotope": "61Ni", "quadrupole_coupling_size_MHz": 8.02, "highest_NQR_line_MHz": 4.39}, "C": {"Vzz_1e21_V_per_m2": 0.28, "asymmetry": 0.0}}}, "structure": {"cell": {"a": 5.143, "c": 6.643}, "sites": [["Sr", "1a", 0, 0, 0], ["Sr", "1b", 0, 0, 0.5], ["Ni", "2c", "1/3", "2/3", 0], ["Ni", "6i", 0.5, 0, 0.3075], ["C", "2d", "1/3", "2/3", 0.5]], "relaxed_in": "r²SCAN", "starting_structure": "a calculated one, made by putting other elements into a structure from the Materials Project or the Crystallography Open Database and relaxing it with the learned potential PET-OMat"}, "ground_state": {"method": "r²SCAN", "program": "our DFT code", "energy_above_hull_meV_per_atom": 75, "magnetic_order": "antiferromagnetic"}, "notes_on_the_results": {"notes": ["By Löwdin's projections, Ni1's d orbitals hold 8.89 electrons, and dxy + dx²−y² − (dxz + dyz)/2 − dz² is +0.18, with z along the axis of Vzz; Ni2's d orbitals hold 8.79 electrons, and dxy + dx²−y² − (dxz + dyz)/2 − dz² is +0.05, with z along the axis of Vzz. These counts move charge from anions to cations, so they compare only between sites with like neighbours, and to about 0.03 electron. A positive imbalance makes Vzz more positive, but uneven p orbitals, which aren't counted, often outweigh it.", "The gradient at Ni1 and Ni2 is less sure than the known error says. In our repeats of gradients over 0.3 × 10²¹ V/m² that passed our other checks, our DFT code's and VASP's sizes differed by over a quarter at 17 of 48 sites of Ni and 12 of 44 of Ir, against 4% of all others.", "At Sr1, Sr2 and C, a coarser mesh of k-points may change the gradient by up to a quarter, or by 0.04 × 10²¹ V/m² where it is small.", "The remaining notes are on the crystal's structure and ground state.", "DFT often gives a metal weak moments that the real one lacks, so this one's may not be real."]}, "run_times": {"this_property": ["Our DFT code, r²SCAN single point with electric field gradients, 2 runs (24 atoms, spin-polarised): 37 s (400 k-points) and 54 s (735 k-points) on 16 vCPUs (AMD EPYC).", "Our DFT code, r²SCAN single point (24 atoms, 400 k-points, spin-polarised): 56 s on 16 vCPUs (AMD EPYC).", "Together these used 39 vCPU-minutes."]}}